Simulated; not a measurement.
{"formula": "Cs6OCl4", "space_group": "R-3c", "property": "lattice thermal conductivity", "of": {"temperature_K": 600}, "method": {"name": "the phonons' Boltzmann equation with three-phonon, four-phonon and isotope scattering, and wave-like tunnelling between branches, on forces from r²SCAN+rVV10", "program": "The DFT code, phono3py 4.13 and FourPhonon 1.3, with our own scripts for the force constants", "known_error": "In our tests near 300 K, some in PBEsol, crystals that were too anharmonic for this method or had imaginary modes came out at 0.3 to 4 times the measured value."}, "notes": ["An element's sites are numbered in the order in which the structure lists them.", "Wavevectors q are in the reciprocal axes of the conventional cell.", "The remaining notes are on the crystal's structure and ground state.", "The gap in r²SCAN+rVV10 is typically 20 to 30% too narrow, by our tests."], "caution": "Some of these results are doubtful; see the notes after them.", "values": {"conductivity_W_per_m_K": null}, "structure": {"cell": {"a": 13.091, "c": 16.623}, "sites": [["Cs", "36f", 0.0334, 0.1907, 0.4008], ["O", "6b", 0, 0, 0], ["Cl", "6a", 0, 0, 0.25], ["Cl", "18e", 0.3834, 0, 0.25]], "relaxed_in": "r²SCAN+rVV10", "starting_structure": "a measured one from the Crystallography Open Database"}, "ground_state": {"method": "r²SCAN+rVV10", "program": "dft", "energy_above_hull_meV_per_atom": 7, "magnetic_order": "none"}, "notes_on_the_results": {"notes": ["The conductivity isn't settled, since in displacements as large as thermal motion's at 600 K the cubic forces are 43.5% of the harmonic ones, and we trust force constants of the lattice at rest only up to 30%. The fitted force constants give no imaginary phonon.", "Its phonons' widths are on average 27.1% of their frequencies, counting none as over 100%, where we trust this perturbation theory only up to 8%. Without four-phonon scattering, whose calculated rates are unsure once they are so high, the mean width would be 17.8%. The solution itself came to 0.26 W/(m K), as a mean over directions. That and the figures below may be far off, and count as no values. In our tests, crystals that were too anharmonic mostly came out at 0.4 to 0.9 times their measured conductivities, but CuI at 4 times. The force constants were fitted to the forces in 64 randomly displaced supercells, with Born charges found by perturbation theory with r²SCAN.", "By direction, the solution came to 0.23 W/(m K) in the plane of a and b, and 0.30 along c.", "The heat capacity is 1.10 MJ/(m³ K). In displacements as large as classical thermal motion's, the cubic forces are 43% of the harmonic ones. The strongest bonds set that figure, which says little of a loosely held atom. Over all the modes, most of which carry little heat, the phonons' widths are on average 27.1% of their frequencies, and would be 17.8% without four-phonon scattering. Four-phonon collisions make 26% of the scattering of those that carry the heat.", "Half of the heat is carried by phonons below 19 cm⁻¹, and nine tenths below 62, in a spectrum that reaches 262 and whose widest gap runs from 172 to 217. Half is carried by free paths of over 5.1 nm, in modes that hold 0.73% of the heat capacity. Half is carried by phonons that are faster than 1.3 km/s, and half by those that live longer than 3.8 ps. These medians follow whichever modes still carry the heat, so more scattering can raise them.", "By frequency, in steps of 20 cm⁻¹ from zero, the shares of the heat are 53, 31, 6, 5, 0 and 1%, with 4% above 120. By branch, counted from the lowest at each wavevector, the first 6 carry 23, 24, 19, 5, 10 and 1%, and the other 60 together 18%.", "These are the 8 modes with the largest shares of the heat on this mesh of 375 wavevectors, each with its number of equivalent wavevectors, its frequency, speed and lifetime, and their joint share: branch 3 at q = (1/5, 0, 0), ×6, 15 cm⁻¹, 2.4 km/s, 6.8 ps, 5.4%; branch 3 at q = (1/5, 0, 1/5), ×6, 18 cm⁻¹, 2.5 km/s, 5.8 ps, 3.9%; branch 1 at q = (1/5, 0, 0), ×6, 8 cm⁻¹, 1.4 km/s, 15 ps, 3.7%; branch 2 at q = (1/5, 0, 0), ×6, 9 cm⁻¹, 1.5 km/s, 11 ps, 3.6%; branch 3 at q = (0, 0, 1/5), ×2, 11 cm⁻¹, 2.8 km/s, 15 ps, 3.5%; branch 1 at q = (0, 1/5, 1/5), ×6, 10 cm⁻¹, 1.4 km/s, 13 ps, 2.7%; branch 2 at q = (1/5, 0, 1/5), ×6, 11 cm⁻¹, 1.4 km/s, 12 ps, 2.5%; branch 2 at q = (0, 1/5, 1/5), ×6, 10 cm⁻¹, 1.3 km/s, 12 ps, 2.5%. The modes nearest Γ also stand for the longer waves that the mesh misses, so their shares, and those of the lowest frequencies, depend on the mesh. The four-phonon rates are sampled at random, so the lifetime and share of a mode that is scattered mostly that way can be far off.", "It would be 18% higher without four-phonon scattering, the same with one isotope of each element, and the same by relaxation times. Tunnelling between modes gives 54% of it, or 0.14 W/(m K), which is left out of the shares of the heat above. Our own correction for the longest sound waves, which phono3py's mesh samples poorly, gives 6% of the conductivity. In grains of 100 nm, whose walls scatter every phonon, it is 0.24 W/(m K), or 92% as much. That includes 0.14 W/(m K) of tunnelling, which was calculated again with the walls' scattering added to the modes' widths. Of the heat in those grains, tunnelling aside, half is carried below 21 cm⁻¹ and nine tenths below 64, and the lowest three branches carry 64%. With tunnelling, the conductivity within such a grain is 0.22 W/(m K) along a, 0.22 along b and 0.29 along c. Tunnelling isn't calculated again for the mean values without four-phonon scattering and with one isotope of each element, but is held at 0.14 W/(m K).", "By the fitted force constants, the lowest optical mode at Γ is 19 cm⁻¹, with 77% of its kinetic energy on Cs and 23% on Cl (15% on Cl1); and the lowest mode of the waves that double the cell, at q = (1/2, 0, 1/2), is 22 cm⁻¹, with 81% of its kinetic energy on Cs and 17% on Cl. Under 40 cm⁻¹ the fit can be off by tens of cm⁻¹, and can hide a weak instability. A mode can be low because its atoms are heavy, so these shares needn't show which atom is held most loosely.", "At 600 K its phonons are strongly damped. Heat then also shifts their frequencies, which is left out, and can change the value by a third or more.", "A separate calculation of its harmonic spectrum, by frozen waves, found no imaginary mode at its own wavevectors."]}, "run_times": {"this_property": ["Drawing of randomly displaced supercells: 2 s on 4 vCPUs (AMD EPYC).", "r²SCAN+rVV10 single point, 68 runs: from 8 s (66 atoms, 1 k-point) to 47 s (110 atoms, 4 k-points) on 16 vCPUs (AMD EPYC), summing to 23 min.", "r²SCAN DFPT permittivity and Born charges with their ground state (22 atoms, 3×3×3 k-mesh, further k-points of its own for the field's response): 26 s on 16 vCPUs (AMD EPYC).", "phono3py and FourPhonon, phonon Boltzmann transport with three-phonon scattering and randomly sampled four-phonon processes, after a fit of force constants to given forces (22 atoms, 375 three-phonon q-points): 6.2 min on 16 vCPUs (AMD EPYC).", "Together these used 7.8 vCPU-hours."]}}